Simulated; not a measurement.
{"formula": "Sr(N3)2", "space_group": "Fddd", "property": "surface energy and band edges", "of": {"face": "(0 0 1)", "termination": "half a plane of N, with Sr at 1.46 Å beneath it as cut"}, "method": {"name": "r²SCAN on a slab, with HSE06 for the band edges that are marked so", "program": "dft", "known_error": "In our tests on ten faces, ionisation energies were on average 0.4 eV off in HSE06 and 0.8 in r²SCAN, and up to 1.1 and 1.7 too low (MgO), and seven faces' affinities 0.3 and 0.4 eV off on average, and up to 0.9 and 1.2; the surface energy is untested."}, "notes": ["The band edges are the crystal's own, and leave out the face's states in the gap.", "The cut leaves half of one plane on each side, and a face that ends in a whole plane can have very different values.", "The cut breaks 11.3 Sr–N (2.68 Å) bonds per nm², for the two new faces together.", "The slab is bare and stoichiometric. A learned potential (PET-OMat) chose its cut and starting positions, from which r²SCAN relaxed it, with its middle held. A reconstruction may have been missed.", "The remaining notes are on the crystal's structure and ground state.", "r²SCAN makes azides too stable beside N₂. So an azide can seem stable though the real one would release energy by giving off N₂.", "The gap in r²SCAN is typically 20 to 30% too narrow, by our tests."], "values": {"surface_energy_J_per_m2": 0.37, "ionisation_energy_eV": 7.62, "electron_affinity_eV": 3.5, "ionisation_energy_hse06_eV": 8.17, "electron_affinity_hse06_eV": 3.21, "gap_at_face_eV": 3.26, "filled_surface_states_above_valence_top_eV": 0.86, "tensile_surface_stress_averaged_over_directions_N_per_m": -0.3, "outer_atoms_move_out_from_slab_middle_A": {"N": 0.05}}, "structure": {"origin_choice": 2, "cell": {"a": 6.108, "b": 11.575, "c": 11.811}, "sites": [["Sr", "8a", 0.125, 0.125, 0.125], ["N", "16g", 0.125, 0.125, 0.5002], ["N", "32h", 0.0201, 0.3089, 0.9985]], "relaxed_in": "r²SCAN", "starting_structure": "a measured one from the Crystallography Open Database", "slab": {"atoms": 42, "thickness_A": 17.7, "surface_cell": {"a": 6.11, "b": 6.54, "gamma": 62.2}}}, "ground_state": {"method": "r²SCAN", "program": "dft", "energy_above_hull_meV_per_atom": 60, "magnetic_order": "none"}, "run_times": {"this_property": ["The learned potential PET-OMat, first guess at the structure, which DFT may not use (14 atoms): 10 s on 4 vCPUs (AMD EPYC).", "The learned potential PET-OMat, screening and relaxations of candidate slabs, 3 runs (at most 128 atoms): from 71 s (1 face) to 7.6 min (13 faces) on 16 vCPUs, summing to 10 min.", "r²SCAN relaxation in a fixed cell (42 atoms, 6 k-points, cell with vacuum, 6 steps): 70 s on 4 vCPUs (Intel Xeon Platinum 8259CL).", "r²SCAN relaxation in a fixed cell, 5 runs (cell with vacuum): from 10 s (42 atoms, 9 k-points, 5 steps) to 22 s (70 atoms, 6 k-points, 2 steps) on 16 vCPUs (AMD EPYC), summing to 72 s.", "r²SCAN single point, 9 runs: from 8 s (14 atoms, 80 k-points) to 37 s (42 atoms, 12 k-points, cell with vacuum) on 4 vCPUs, summing to 3.4 min.", "r²SCAN single point, 3 runs (cell with vacuum): from 15 s (42 atoms, 16 k-points) to 23 s (70 atoms, 12 k-points) on 16 vCPUs (AMD EPYC), summing to 57 s.", "r²SCAN single point with band energies, 3 runs (cell with vacuum): from 37 s (42 atoms, 16 k-points, bands at 20 k-points) to 50 s (70 atoms, 12 k-points, bands at 16 k-points) on 16 vCPUs (AMD EPYC), summing to 2.1 min.", "r²SCAN single point with band energies, 2 runs (14 atoms, bands at 1 k-point): 8 s (3×3×3 k-mesh) and 8 s (45 k-points) on 4 vCPUs (AMD EPYC).", "HSE06 single point with band energies (14 atoms, 3×3×3 k-mesh, bands at 3 k-points): 12 s on 16 vCPUs (AMD EPYC).", "HSE06 single point, 3 runs (4 k-points, cell with vacuum): from 89 s (28 atoms) to 5.3 min (42 atoms) on 16 vCPUs (AMD EPYC), summing to 8.5 min.", "Together these used 6.6 vCPU-hours.", "These runs were for 3 cuts of its faces together."]}}